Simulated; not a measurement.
{"formula": "SrCa2N", "space_group": "R-3m", "property": "orbital make-up of the electronic states", "method": {"name": "r²SCAN+rVV10, with Löwdin's projections of the states", "program": "our DFT code", "known_error": "In our tests on 61 crystals, our DFT code and VASP agreed within 0.05 eV on a centre and 1 point on a share nine times in ten, but another choice of orbitals often changes a share by 10 to 60% of itself, and typically moves a centre by 0.1 eV, or by 0.3 for an early metal's d and 0.7 for a metal's p."}, "notes": ["Our DFT code projects the states on free atoms' orbitals, made orthogonal by Löwdin's method, and our own script averages over energy, so counts and shares are approximate.", "A shell's centre is the mean energy of the middle 80% of its filled states, over all its element's atoms, and its marks are the means around their 10% and 90% points. Its count includes its share of the bonds, so a formally empty shell has one too.", "What a shell has below the lowest energy that is counted, as in the 2s bands of N, O and F, is left out, so its count can be short.", "Energies are from the Fermi level, and states are counted down to −12 eV. A shell may have gaps between its marks, so its centre is a mean and needn't be a level. Weight in a distant band can pull a mark far out, and the centre too.", "Densities of states are of both spins, and are converged to about 5%, except beside narrow peaks and in dips. Those at the Fermi level are averaged over about 0.1 eV, so beside a steep edge they take in its tail.", "The rest of the states lies in shells that aren't named, such as most elements' outer s, or in no orbital, as between the atoms. Most metals' empty p shells aren't projected on, so their neighbours' counts and shares take in part of that weight.", "The empty d shells of Sr and Ca are projected on for the shares, and not for the counts.", "The d shells of Sr and Ca are wide enough to take in part of the neighbours' states, so their weight at the Fermi level can be too high."], "values": {"filled_shells": {"N 2p": {"electrons_per_atom": 4.9, "centre_eV": -2.02, "lower_mark_eV": -2.8, "upper_mark_eV": -1.5}}, "states_at_the_fermi_level_per_eV_per_atom": 0.55, "mean_states_per_eV_per_atom_in_ranges_from_the_fermi_level": {"−1.5 to 0 eV": 0.39, "−0.3 to 0 eV": 0.52, "0 to 0.3 eV": 0.53, "0 to 1.5 eV": 0.69}, "shares_at_the_fermi_level_percent": {"Sr 4d": 67, "Ca 3d": 14, "N 2p": 5, "the rest": 15}, "states_at_the_fermi_level_per_eV_per_atom_of_its_element": {"Sr 4d": 1.48, "Ca 3d": 0.15, "N 2p": 0.1}}, "structure": {"cell": {"a": 3.71, "c": 29.915}, "sites": [["Sr", "3a", 0, 0, 0], ["Ca", "6c", 0, 0, 0.2075], ["N", "3b", 0, 0, 0.5]], "relaxed_in": "r²SCAN+rVV10", "starting_structure": "a calculated one from the Alexandria database"}, "ground_state": {"method": "r²SCAN+rVV10", "program": "our DFT code", "energy_above_hull_meV_per_atom": 111, "magnetic_order": "none"}, "notes_on_the_results": {"notes": ["Within 1.5 eV of the Fermi level the density of states, per eV and atom and averaged over about 0.1 eV, is highest (1.42) at +0.90 eV. It stays above half of that from +0.73 to +1.03 eV. Within 1.5 eV of the Fermi level it is lowest (0.18) at −1.40 eV."]}, "run_times": {"this_property": ["Our DFT code, r²SCAN+rVV10 single point with density of states, 2 runs (4 atoms, 11×11×11 k-mesh, 21×21×21 k-mesh for the density of states): 23 to 37 s each on 16 vCPUs (Intel Xeon).", "Of these, the runs added for the analysis of the shells (methods run: r²SCAN+rVV10) used 9.9 vCPU-minutes.", "Of these, the runs added for the analysis of the Fermi level (methods run: r²SCAN+rVV10) used 6.1 vCPU-minutes.", "A calculation may also rest on runs that weren't added for it."]}}